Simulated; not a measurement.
{"formula": "LaAg", "space_group": "Pm-3m", "property": "cell", "units": {"volume": "Å³ per atom", "a": "Å"}, "notes": ["A calculated cell leaves out zero-point and thermal expansion, unless its method names them.", "The starting structure is a calculated one from the Materials Project, with 2 atoms in the primitive cell.", "A method without structure_from relaxed the crystal itself. Its time sums all of its runs on this crystal, with any search of magnetic orders. A method with structure_from starts from that ground state, whose runs its time leaves out, and so does one with relaxed_again_from, which then relaxes the crystal by its own method. Runs on elements and free atoms, which many crystals share, are mostly left out too. Machines differ, so like runs' times can differ severalfold. K-points are counted before symmetry."], "calculated": {"learned potentials": [{"method": "MACE-MPA-0 (a learned potential that was trained on PBE), at its own relaxed structure and not DFT's", "program": "UPET 0.3.1; MACE 0.3.16; ASE 3.30", "calculation": "a look by learned potentials", "values": {"volume": 28.13}, "vCPU_hours": 0.49, "longest_run": "The learned potentials MACE-MPA-0, PET-MAD, PET-OMat and PET-OMATPES, relaxation in each (4 atoms): 41 s on 4 vCPUs (AMD EPYC)", "time_is_shared_with": ["PET-MAD", "PET-OMATPES", "PET-OMat"]}, {"method": "PET-MAD (a learned potential that was trained on r²SCAN), at its own relaxed structure and not DFT's", "program": "UPET 0.3.1; MACE 0.3.16; ASE 3.30", "calculation": "a look by learned potentials", "values": {"volume": 27.34}, "vCPU_hours": 0.49, "longest_run": "The learned potentials MACE-MPA-0, PET-MAD, PET-OMat and PET-OMATPES, relaxation in each (4 atoms): 41 s on 4 vCPUs (AMD EPYC)", "time_is_shared_with": ["PET-OMATPES", "PET-OMat", "MACE-MPA-0"]}, {"method": "PET-OMat (a learned potential that was trained on PBE), at its own relaxed structure and not DFT's", "program": "UPET 0.3.1; MACE 0.3.16; ASE 3.30", "calculation": "a look by learned potentials", "values": {"volume": 28.19}, "vCPU_hours": 0.49, "longest_run": "The learned potentials MACE-MPA-0, PET-MAD, PET-OMat and PET-OMATPES, relaxation in each (4 atoms): 41 s on 4 vCPUs (AMD EPYC)", "time_is_shared_with": ["PET-MAD", "PET-OMATPES", "MACE-MPA-0"]}, {"method": "PET-OMATPES (a learned potential that was trained on r²SCAN), at its own relaxed structure and not DFT's", "program": "UPET 0.3.1; MACE 0.3.16; ASE 3.30", "calculation": "a look by learned potentials", "values": {"volume": 27.75}, "vCPU_hours": 0.49, "longest_run": "The learned potentials MACE-MPA-0, PET-MAD, PET-OMat and PET-OMATPES, relaxation in each (4 atoms): 41 s on 4 vCPUs (AMD EPYC)", "time_is_shared_with": ["PET-MAD", "PET-OMat", "MACE-MPA-0"]}], "the local density approximation": [{"method": "LDA", "program": "our DFT code", "values": {"volume": 25.46, "a": 3.706}, "vCPU_hours": 0.059, "longest_run": "Our DFT code, LDA relaxation (2 atoms, 4,394 k-points, 4 steps): 15 s on 4 vCPUs (Intel Xeon)"}], "GGAs": [{"method": "AM05", "program": "VASP 6.6.1", "values": {"volume": 26.62, "a": 3.762}}, {"method": "BLYP", "program": "our DFT code", "values": {"volume": 29.88, "a": 3.91}, "vCPU_hours": 0.074, "longest_run": "Our DFT code, BLYP single point (4 atoms, 512 k-points, spin-polarised, light settings): 15 s on 4 vCPUs (Intel Xeon)"}, {"method": "PBE", "program": "VASP 6.6.1", "values": {"volume": 28.13, "a": 3.832}}, {"method": "PBE", "program": "our DFT code", "values": {"volume": 28.12, "a": 3.831}, "vCPU_hours": 0.054, "longest_run": "Our DFT code, PBE single point (4 atoms, 512 k-points, spin-polarised, light settings): 7 s on 4 vCPUs (AMD EPYC)"}, {"method": "PBEsol", "program": "our DFT code", "values": {"volume": 26.42, "a": 3.752}, "vCPU_hours": 0.057, "longest_run": "Our DFT code, PBEsol single point (4 atoms, 512 k-points, spin-polarised, light settings): 11 s on 4 vCPUs (Intel Xeon)"}, {"method": "PBEsol", "program": "VASP 6.6.1", "values": {"volume": 26.43, "a": 3.753}}, {"method": "revPBE", "program": "our DFT code", "values": {"volume": 28.94, "a": 3.868}, "vCPU_hours": 0.07, "longest_run": "Our DFT code, revPBE single point (4 atoms, 512 k-points, spin-polarised, light settings): 12 s on 4 vCPUs (Intel Xeon)"}, {"method": "RPBE", "program": "our DFT code", "values": {"volume": 29.27, "a": 3.883}, "vCPU_hours": 0.089, "longest_run": "Our DFT code, RPBE single point (4 atoms, 512 k-points, spin-polarised, light settings): 17 s on 4 vCPUs (Intel Xeon)"}], "GGAs with dispersion forces": [{"method": "BEEF-vdW", "program": "VASP 6.6.1", "values": {"volume": 28.83, "a": 3.863}}, {"method": "optB86b-vdW", "program": "VASP 6.6.1", "values": {"volume": 27.02, "a": 3.781}}, {"method": "optB88-vdW", "program": "VASP 6.6.1", "values": {"volume": 27.61, "a": 3.808}}, {"method": "PBE+D3", "program": "our DFT code", "values": {"volume": 26.72, "a": 3.767}, "vCPU_hours": 0.06, "longest_run": "Our DFT code, PBE+D3 single point (4 atoms, 512 k-points, spin-polarised, light settings): 7 s on 4 vCPUs (AMD EPYC)"}, {"method": "rev-vdW-DF2", "program": "VASP 6.6.1", "values": {"volume": 27.18, "a": 3.788}}, {"method": "revPBE+D3", "program": "our DFT code", "values": {"volume": 26.32, "a": 3.748}, "vCPU_hours": 0.081, "longest_run": "Our DFT code, revPBE+D3 relaxation (2 atoms, 13×13×13 k-mesh, 6 steps): 14 s on 4 vCPUs (Intel Xeon)"}, {"method": "rVV10", "program": "VASP 6.6.1", "values": {"volume": 28.45, "a": 3.846}}, {"method": "vdW-DF-cx", "program": "VASP 6.6.1", "values": {"volume": 26.51, "a": 3.757}}, {"method": "vdW-DF2", "program": "VASP 6.6.1", "values": {"volume": 30.63, "a": 3.942}}, {"method": "vdW-DF3-opt2", "program": "VASP 6.6.1", "values": {"volume": 27.03, "a": 3.781}}], "meta-GGAs": [{"method": "LAK", "program": "VASP 6.6.1", "values": {"volume": 30.28, "a": 3.927}}, {"method": "MS2", "program": "VASP 6.6.1", "values": {"volume": 27.01, "a": 3.78}}, {"method": "revTPSS", "program": "VASP 6.6.1", "values": {"volume": 26.83, "a": 3.772}}, {"method": "r²SCAN", "program": "our DFT code", "values": {"volume": 27.79, "a": 3.816}, "vCPU_hours": 0.1, "longest_run": "Our DFT code, r²SCAN relaxation (2 atoms, 4,000 k-points, 4 steps): 17 s on 4 vCPUs (Intel Xeon 6975P-C)"}, {"method": "r²SCAN", "program": "VASP 6.6.1", "values": {"volume": 27.8, "a": 3.817}}, {"method": "r²SCAN", "program": "ABINIT 10.8.3", "values": {"volume": 27.85, "a": 3.819}}, {"method": "r²SCAN+D3", "program": "our DFT code", "values": {"volume": 27.15, "a": 3.787}, "vCPU_hours": 0.11, "longest_run": "Our DFT code, r²SCAN+D3 single point (4 atoms, 512 k-points, spin-polarised, light settings): 24 s on 4 vCPUs (Intel Xeon)"}, {"method": "r²SCAN+D4", "program": "our DFT code", "values": {"volume": 27.46, "a": 3.801}, "vCPU_hours": 0.12, "longest_run": "Our DFT code, r²SCAN+D4 relaxation (2 atoms, 4,000 k-points, 4 steps): 21 s on 4 vCPUs (Intel Xeon)"}, {"method": "r²SCAN+rVV10", "program": "our DFT code", "values": {"volume": 27.24, "a": 3.791}, "vCPU_hours": 0.16, "longest_run": "Our DFT code, r²SCAN+rVV10 single point (4 atoms, 512 k-points, spin-polarised, light settings): 27 s on 4 vCPUs (AMD EPYC)"}, {"method": "SCAN", "program": "VASP 6.6.1", "values": {"volume": 27.41, "a": 3.799}}], "hybrid functionals": [{"method": "B3LYP", "program": "our DFT code", "values": {"volume": 29.6, "a": 3.897}, "vCPU_hours": 0.68, "longest_run": "Our DFT code, B3LYP relaxation (2 atoms, 864 k-points, 4 steps): 2.1 min on 16 vCPUs (Intel Xeon)"}, {"method": "HSE06", "program": "our DFT code", "values": {"volume": 28.32, "a": 3.84}, "vCPU_hours": 0.41, "longest_run": "Our DFT code, HSE06 relaxation (2 atoms, 864 k-points, 4 steps): 70 s on 16 vCPUs (AMD EPYC)"}, {"method": "HSE06", "program": "VASP 6.6.1", "values": {"volume": 28.36, "a": 3.842}}, {"method": "HSE06+D3", "program": "our DFT code", "values": {"volume": 26.28, "a": 3.746}, "vCPU_hours": 0.53, "longest_run": "Our DFT code, HSE06+D3 relaxation (2 atoms, 864 k-points, 4 steps): 82 s on 16 vCPUs (AMD EPYC)"}, {"method": "HSEsol", "program": "our DFT code", "values": {"volume": 27.19, "a": 3.789}, "vCPU_hours": 0.48, "longest_run": "Our DFT code, HSEsol relaxation (2 atoms, 864 k-points, 4 steps): 83 s on 16 vCPUs (AMD EPYC)"}, {"method": "PBE0", "program": "our DFT code", "values": {"volume": 28.28, "a": 3.839}, "vCPU_hours": 0.61, "longest_run": "Our DFT code, PBE0 relaxation (2 atoms, 864 k-points, 4 steps): 1.9 min on 16 vCPUs (Intel Xeon)"}, {"method": "r²SCAN0", "program": "our DFT code", "values": {"volume": 28.16, "a": 3.833}, "vCPU_hours": 1.0, "longest_run": "Our DFT code, r²SCAN0 relaxation (2 atoms, 864 k-points, 4 steps): 3.4 min on 16 vCPUs (AMD EPYC)"}, {"method": "r²SCANh", "program": "our DFT code", "values": {"volume": 27.97, "a": 3.825}, "vCPU_hours": 0.39, "longest_run": "Our DFT code, r²SCANh relaxation (2 atoms, 864 k-points, 3 steps): 65 s on 16 vCPUs (AMD EPYC)"}]}, "without_a_value": [{"methods": ["r²SCAN-L in VASP"], "why": "Our set-up doesn't run it."}, {"methods": ["OFR2 in VASP"], "why": "Our set-up doesn't run it."}, {"methods": ["AFQMC on the volume, on r²SCAN in our DFT code"], "why": "Our set-up doesn't run it: AFQMC isn't set up for La, for want of an atomic dataset with which its Hartree–Fock and RPA parts are known to be sound."}]}